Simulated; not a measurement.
{"formula": "BaPb2BrF5", "space_group": "P4/nmm", "property": "electric field gradients and quadrupole couplings", "method": {"name": "r²SCAN", "program": "dft", "known_error": "In our tests on 74 crystals, 83 quadrupole couplings of various elements lay typically 10% from the measured ones, and within 25% four times in five, though small ones can be far off."}, "notes": ["The gradients are for atoms at rest. Vzz is the tensor's principal value of largest size. A coupling is the size of eQVzz/h, for the isotope's tabulated quadrupole moment Q (Stone, IAEA, INDC(NDS)-0833, 2021). A site's number counts its element's sites in the structure's order.", "Spin–orbit coupling is left out, which can move the gradients at and beside Pb. In our tests it moved some heavy elements' by next to nothing, and Bi's in Bi₂Se₃ by over half.", "We haven't compared a gradient at Pb1 and Pb2 with measurement, so the known error doesn't cover it.", "The remaining notes are on the crystal's structure and ground state.", "Without spin–orbit coupling, the gap in r²SCAN of a halide of Tl or Pb is typically about 10% too narrow.", "With spin–orbit coupling a gap in r²SCAN is usually too narrow, so it needn't be nearer the real one than the gap without."], "values": {"sites": {"Ba": {"Vzz_1e21_V_per_m2": -0.74, "asymmetry": 0.0, "isotope": "137Ba", "quadrupole_coupling_size_MHz": 4.23, "highest_NQR_line_MHz": 2.11}, "Pb1": {"Vzz_1e21_V_per_m2": -23.0, "asymmetry": 0.0}, "Pb2": {"Vzz_1e21_V_per_m2": -5.49, "asymmetry": 0.0}, "Br": {"Vzz_1e21_V_per_m2": -2.25, "asymmetry": 0.0, "Vzz_axis": "along c", "isotope": "79Br", "quadrupole_coupling_size_MHz": 16.8, "highest_NQR_line_MHz": 8.38}, "F1": {"Vzz_1e21_V_per_m2": 4.42, "asymmetry": 0.0}, "F2": {"Vzz_1e21_V_per_m2": 3.63, "asymmetry": 0.51}}}, "structure": {"origin_choice": 2, "cell": {"a": 5.954, "c": 9.731}, "sites": [["Ba", "2a", 0.75, 0.25, 0], ["Pb", "2c", 0.25, 0.25, 0.2752], ["Pb", "2c", 0.25, 0.25, 0.6795], ["Br", "2b", 0.75, 0.25, 0.5], ["F", "2c", 0.25, 0.25, 0.0387], ["F", "8j", 0.0156, 0.0156, 0.8137]], "relaxed_in": "r²SCAN", "starting_structure": "a calculated one from the Materials Project"}, "ground_state": {"method": "r²SCAN", "program": "dft", "energy_above_hull_meV_per_atom": 0, "magnetic_order": "none"}, "notes_on_the_results": {"notes": ["By Löwdin's projections, Br's p orbital along the axis of Vzz holds 1.85 electrons, and the two across it 1.83 each on average. These counts move charge from anions to cations, so they compare only between sites with like neighbours, and to about 0.03 electron. In our tests an imbalance of under 0.2 electron followed the gradient poorly."]}, "run_times": {"this_property": ["r²SCAN single point with electric field gradients (18 atoms, 128 k-points): 11 s on 4 vCPUs (AMD EPYC).", "r²SCAN single point (18 atoms, 128 k-points): 22 s on 4 vCPUs (AMD EPYC).", "Together these used 2.2 vCPU-minutes."]}}